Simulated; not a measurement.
{"formula": "Co5RhAl6", "space_group": "Cmmm", "property": "magnetic moments under pressure", "method": {"name": "r²SCAN, from cells of slightly less and more volume with the shape and atoms relaxed, at 0 K", "program": "dft", "known_error": "In our tests of r²SCAN on three strongly magnetic metals, the net moment's fall with pressure was within 12% of the measured one in two of them, but three times too small in YFe₂, and in 29 crystals whose d ln m/d ln V was 1 or more, another meta-GGA found no magnetic order in half, and typically differed by a factor of two in the rest."}, "notes": ["The remaining notes are on the crystal's structure and ground state.", "r²SCAN puts the magnetic metals Cr, Fe and Co too low in energy beside many of their compounds, so one that has been made can seem unstable, most of all where that element is among its competing phases.", "r²SCAN can give a metal moments that are too large, or that the real one lacks, and can choose the wrong order."], "caution": "The crystal's structure or ground state is in some doubt; see the notes after the results.", "values": {"log_moment_slope_with_log_volume": 4.93, "hydrostatic_bulk_modulus_GPa": 176}, "structure": {"cell": {"a": 4.064, "b": 12.198, "c": 5.69}, "sites": [["Co", "2a", 0, 0, 0], ["Co", "4i", 0, 0.3334, 0], ["Co", "4j", 0, 0.3329, 0.5], ["Rh", "2d", 0, 0, 0.5], ["Al", "4l", 0, 0.5, 0.2425], ["Al", "8n", 0, 0.1693, 0.2467]], "relaxed_in": "r²SCAN", "starting_structure": "a calculated one from the Alexandria database"}, "ground_state": {"method": "r²SCAN", "program": "dft", "energy_above_hull_meV_per_atom": 13, "magnetic_order": "antiferromagnetic", "kind_of_order_is_decided_in_this_method": false}, "notes_on_the_results": {"notes": ["With 2% less and more volume (steps of 0.02 in ln V), and the shape and atoms relaxed, in the same magnetic order, the pressure changes by +3.69 and −3.34 GPa, which is a bulk modulus of 176 GPa. Each 1% of volume changes a by 0.35%, b by 0.35% and c by 0.31%.", "The integral of the spin density's size, which is 0.32 μB per atom, changes by −9.70% when squeezed and by +10.02% when stretched, so d ln m/d ln V is 4.93.", "The remaining notes are on the crystal's structure and ground state.", "The magnetic order is undecided, since the lowest states are too close to rank with confidence.", "In its magnetic order, a distortion strains the crystal by up to 1.2%, which is averaged out in the structure that is given."]}, "run_times": {"this_property": ["r²SCAN relaxation in a fixed cell, 9 runs (24 atoms, 288 k-points, spin-polarised): from 27 s (1 step) to 1.7 min (3 steps) on 16 vCPUs, summing to 10 min."]}}